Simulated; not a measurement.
{"formula": "NbRuP", "space_group": "Pnma", "property": "Seebeck coefficient against doping and temperature", "of": {"carriers": "electrons"}, "method": {"name": "Boltzmann equation at a constant relaxation time, on HSE06's bands with spin–orbit coupling, as our own script fitted them to its levels and r²SCAN's", "program": "The DFT code and BoltzTraP2 26.3.1", "known_error": "In our tests on five undoped semimetals at 300 K, it had the wrong sign in two, and missed the measured coefficients by 8 to 79 μV/K, while it gave another, Fe₂VAl, a false gap of about 1 eV. In later tests with the DFT code on ScAs and WSi₂, whose bands overlap by over 1 eV, it had the right signs, and missed their small coefficients by up to 7 μV/K. Our only test on a doped crystal whose bands overlap by over 0.1 eV in r²SCAN was Cu₃SbSe₄, which is really a semiconductor, and there it missed measured coefficients by up to 370 μV/K."}, "notes": ["BoltzTraP2 interpolated the bands from 755 k-points that symmetry leaves distinct, and misses further points near the edges by about 3 meV.", "Each mass is that of one parabolic band with as many electrons and the same conductivity or Seebeck coefficient. Those are of the electrons alone, and count the undoped crystal's own among them.", "The values without an axis are for grains of all orientations side by side.", "While one sign of carrier conducts, the coefficient depends on how the relaxation time changes with energy, and not on its length. The second set of values has scattering in proportion to the density of states, which in doped crystals missed measurements by more, nearly always falling short, and sometimes had the wrong sign. Among undoped semimetals it had the measured sign in CoSi, NbP, NbAs, TaAs and ScAs, but on r²SCAN's bands not in Fe₂VAl.", "Doping only moves the Fermi level in the static crystal's bands, which is crude at 10²¹ per cm³. Phonon drag and polarons are left out, and whether the crystal can be so doped or so heated isn't calculated."], "caution": "Some of these results are doubtful; see the notes after them.", "values": {"net_doping_per_cm3": [1e+18, 1e+19, 1e+20, 1e+21], "seebeck_coefficient_microvolt_per_K": {"300 K": [-4, -4, -4, -5], "600 K": [-6, -6, -6, -8], "900 K": [-4, -5, -5, -10]}, "seebeck_coefficient_with_scattering_by_density_of_states_microvolt_per_K": {"300 K": [-6, -6, -6, -2], "600 K": [-11, -11, -10, 1], "900 K": [-9, -9, -8, 3]}, "seebeck_coefficient_by_axis_microvolt_per_K": {"a": {"300 K": [-16, -16, -15, -12], "600 K": [-25, -25, -25, -18], "900 K": [-26, -26, -26, -19]}, "b": {"300 K": [0, 0, -1, -3], "600 K": [-1, -1, -2, -6], "900 K": [-3, -3, -3, -12]}, "c": {"300 K": [9, 9, 8, 6], "600 K": [19, 19, 18, 10], "900 K": [26, 26, 25, 12]}}, "conductivity_over_relaxation_time_1e18_per_ohm_m_s": {"300 K": [81, 81, 82, 87], "600 K": [82, 82, 83, 86], "900 K": [84, 84, 84, 87]}, "conductivity_over_relaxation_time_by_axis_1e18_per_ohm_m_s": {"a": {"300 K": [91, 91, 93, 110], "600 K": [91, 91, 93, 110], "900 K": [92, 92, 93, 100]}, "b": {"300 K": [100, 100, 100, 100], "600 K": [100, 100, 100, 100], "900 K": [100, 100, 100, 110]}, "c": {"300 K": [53, 53, 52, 49], "600 K": [54, 54, 54, 50], "900 K": [57, 57, 56, 53]}}, "undoped_seebeck_coefficient_microvolt_per_K": {"300 K": -4, "600 K": -6, "900 K": -4}, "undoped_seebeck_coefficient_with_scattering_by_density_of_states_microvolt_per_K": {"300 K": -6, "600 K": -11, "900 K": -9}, "undoped_seebeck_coefficient_by_axis_microvolt_per_K": {"a": {"300 K": -16, "600 K": -25, "900 K": -26}, "b": {"300 K": 0, "600 K": -1, "900 K": -2}, "c": {"300 K": 9, "600 K": 19, "900 K": 26}}, "undoped_conductivity_over_relaxation_time_1e18_per_ohm_m_s": {"300 K": 81, "600 K": 82, "900 K": 84}, "undoped_conductivity_over_relaxation_time_by_axis_1e18_per_ohm_m_s": {"a": {"300 K": 91, "600 K": 91, "900 K": 92}, "b": {"300 K": 100, "600 K": 100, "900 K": 100}, "c": {"300 K": 53, "600 K": 54, "900 K": 57}}, "undoped_carriers_of_each_sign_per_cm3": {"300 K": 7.3e+20, "600 K": 8.1e+20, "900 K": 9.6e+20}, "fermi_level_above_the_conduction_band_bottom_eV": {"300 K": [0.2, 0.21, 0.21, 0.29], "600 K": [0.21, 0.21, 0.21, 0.29], "900 K": [0.21, 0.21, 0.22, 0.29]}, "conductivity_mass_in_electron_masses": {"300 K": [0.43, 0.43, 0.44, 0.55], "600 K": [0.48, 0.48, 0.49, 0.6], "900 K": [0.57, 0.57, 0.58, 0.69]}, "seebeck_mass_in_electron_masses": {"300 K": [0.97, 0.97, 0.97, 0.88], "600 K": [0.98, 0.98, 0.98, 0.9], "900 K": [1.0, 1.0, 0.99, 0.95]}, "highest_power_factor_over_relaxation_time_1e10_W_per_m_K2_s": {"300 K": 0.21, "600 K": 0.5, "900 K": 0.86}, "doping_at_that_power_factor_per_cm3": {"300 K": 7e+20, "600 K": 1e+21, "900 K": 1e+21}, "seebeck_coefficient_at_that_power_factor_microvolt_per_K": {"300 K": -5, "600 K": -8, "900 K": -10}, "overlap_of_these_bands_eV": 0.43}, "structure": {"cell": {"a": 6.344, "b": 3.718, "c": 7.166}, "sites": [["Nb", "4c", 0.0241, 0.25, 0.172], ["Ru", "4c", 0.1449, 0.25, 0.5625], ["P", "4c", 0.27, 0.25, 0.8758]], "relaxed_in": "r²SCAN", "starting_structure": "a calculated one from the Materials Project"}, "ground_state": {"method": "r²SCAN", "program": "dft", "energy_above_hull_meV_per_atom": 0, "magnetic_order": "none"}, "notes_on_the_results": {"notes": ["The bands are r²SCAN's, corrected by a fit to HSE06's own levels at 66 k-points. Near the edges the fit misses a point that is left out of it by about 21 meV, on average.", "The bands have an overlap of 0.43 eV, against an overlap of 0.36 eV in r²SCAN with spin–orbit coupling. A narrow gap or an overlap can change much with the method, and these results with it.", "Within 0.3 eV of their bottom, the conduction bands have minima at a point near k = (0.18, 0, 0.32) (4 valleys), at a point near k = (0.33, 0, 0.47) (2 valleys, 0.01 eV higher) and at a point near k = (0.25, 0, 0) (2 valleys, 0.01 eV higher). Here k is in the reciprocal axes of the conventional cell. Valleys with a barrier of under 15 meV between them count as one.", "If the real crystal has a gap, even HSE06 may leave it too narrow or closed, since the structure was relaxed without one, which can move the bonds that set it.", "The undoped crystal's own electrons and holes change the coefficient by 10 μV/K or more up to 10²¹ per cm³ at 300 K, up to 10²¹ at 600 K and up to 10²¹ at 900 K, and the second set's often at heavier doping and lower temperature too. Those values hang on the overlap, and on giving electrons and holes the same relaxation time.", "The undoped values hang on the overlap, and the coefficient above all on the assumption that electrons and holes have the same relaxation time.", "The highest power factor is sought among the dopings of 10¹⁷ to 10²¹ per cm³ that give the coefficient the carriers' own sign, and leave the Fermi level within 0.5 eV of the overlap. At 600 and 900 K it is still rising at one of those limits. At 300, 600 and 900 K its coefficient is under 100 μV/K in size, so the carriers' own conduction of heat would leave a poor thermoelectric."]}, "run_times": {"this_property": ["r²SCAN+SOC single point with band energies, 14 runs (12 atoms, 320 k-points): from 20 s (bands at 4 k-points) to 37 s (bands at 87 k-points) on 16 vCPUs (AMD EPYC), summing to 7.1 min.", "Gaussian-process model of a hybrid's correction to the bands, 5 runs: 2 to 3 s each on 4 vCPUs (Intel Xeon), summing to 14 s.", "HSE06+SOC single point with band energies, 5 runs (12 atoms, 45 k-points, light settings): from 6.3 min (bands at 9 k-points) to 11 min (bands at 12 k-points) on 16 vCPUs (AMD EPYC), summing to 42 min.", "BoltzTraP2, band interpolation and Boltzmann transport (12 atoms, 14 bands, 755 irreducible k-points): 24 s on 4 vCPUs (Intel Xeon).", "BoltzTraP2, band interpolation and search for valleys (12 atoms, 14 bands, 755 irreducible k-points): 18 s on 4 vCPUs (Intel Xeon).", "Together these used 13 vCPU-hours."]}}